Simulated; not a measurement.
{"material": "V(110) on La₂SiO₅(−101) (X1 oxyorthosilicate structure)", "family": "metal films on oxides and halides", "design": {"metal": "V(110)", "substrate": "La2SiO5(-101)"}, "interface": "V(110) on La₂SiO₅(−101) (X1 oxyorthosilicate structure)", "metal_structure": "bcc", "model": "A clean film on a clean face, at 0 K. It is strained to a common cell with at least six of its atoms to a layer, and never to a smaller one or a multiple of that, even where the two lattices match, so it usually meets the face at many different sites. The work of adhesion is the work to part them, or twice the metal's surface energy if that is less. The contact angle follows from it by the Young–Dupré equation.", "method": "r²SCAN+rVV10 with PAW at 450 eV, in the DFT code. The learned potential PET-MAD searched for the face's reconstruction and the film's placing, and DFT relaxed the lowest that it found, with the ceramic's lower half held and the film's outer layers rigid. There is no dipole correction. Each material's crystal and surface energy, and an insulator's band edges, were calculated once beforehand, and aren't among this design's timed runs.", "check_against_measurements": {"summary": "The work of adhesion was compared with published wetting, mostly read at second hand (Harding 1970, Ogino 1973, Li 1992, Gladkikh 2015, and others). Nearly all is of liquid drops, whose works were divided by 0.78, the median ratio of the liquids' measured tensions to the calculated surface energies. On 46 pairs, changes were 0.73 J/m² off, against 0.84 for predicting none, but changes of substrate alone were no better than predicting none, and Fe, Co and Ni on silica came out about 1 J/m² too low. So the least change is supported only for a change of metal. A single contact angle, fitted to all pairs, does better, at 0.60. Pairs that reacted in the laboratory were left out, though some are allowed here, such as Ti on MgO. The angle was not scored, and the height and the barrier are unchecked. Three pairs that were found later, on Y₂O₃ and BaTiO₃, were missed by 0.4 to 0.6 J/m², and leave those figures nearly as they are. Only 16 of the listed crystals were compared, so the rest are unchecked, as are films of Sb, Bi and compounds.", "properties": {"work of adhesion": {"bar": "missed, with an error in a change of 0.73 J/m² where at most 0.45 was allowed, and 73% of signs right where 80% were needed", "least_change_taken_as_resolved": "0.8 J/m²"}}, "failed": {"a work of adhesion's change between two substrates": "an error in a change of 0.68 J/m², against a bar of 0.45 and 0.60 for predicting no change"}}, "work_of_adhesion_J_per_m2": 1.69, "work_to_part_J_per_m2": 1.69, "work_to_part_before_sides_relax_J_per_m2": 2.86, "work_to_part_by_PET_MAD_J_per_m2": 1.47, "given_back_as_sides_relax_J_per_m2": {"film": 0.29, "ceramic": 0.89}, "contact_angle_degrees": 115, "metal_surface_energy_J_per_m2": 2.92, "ceramic_surface_energy_mean_of_both_faces_J_per_m2": 0.92, "first_layer_above_highest_ceramic_atom_angstrom": 1.49, "first_layer_to_nearest_ceramic_atom": {"V–O": {"least_angstrom": 1.94, "mean_angstrom": 2.59, "film_atoms": 12, "film_atoms_near_the_least": 7, "near_means_within_angstrom": 0.35}, "V–La": {"least_angstrom": 3.0, "mean_angstrom": 3.45, "film_atoms": 12, "film_atoms_near_the_least": 4, "near_means_within_angstrom": 0.35}, "V–Si": {"least_angstrom": 3.14, "mean_angstrom": 3.88, "film_atoms": 12, "film_atoms_near_the_least": 4, "near_means_within_angstrom": 0.35}}, "in_the_top_angstrom_of_a_cell_of_the_bare_face": "5 O and 2 La", "area_angstrom2": 72.4, "film_principal_strains": [0.0238, -0.0586], "angle_as_laid_between_film_shortest_in_plane_bond_and_face_shortest_repeat_degrees": 18.0, "k_mesh": [4, 3, 1], "electron_barrier_with_HSE06_edges_eV": 1.97, "ceramic_HSE06_gap_on_its_mesh_eV": 6.28, "barrier_range_over_the_middle_atoms_eV": 0.69, "barrier_definition": "The bulk's HSE06 conduction edge, lined up on the electrostatic potential at the slab's middle atoms, less the slab's r²SCAN+rVV10 Fermi level. The range is the span of those atoms' line-ups. That span is between single sites of a thin, relaxed slab, and isn't the mean's error. In 173 test designs the innermost atoms alone moved the mean by at most about 0.25 eV.", "bulk_HSE06_and_r2SCAN_edges_seconds_on_16_CPUs": 377, "crystals": ["La₂SiO₅ is indexed in P21/c, with a = 9.288 Å, b = 7.463 Å, c = 7.031 Å, β = 108.5°, as DFT relaxed it. It started from the Materials Project's entry mp-5152, which PET-MAD relaxed first."], "structure_relaxed_by_PET_MAD": {"cell_angstrom": [[0.0, 7.463, 0.0], [-9.705, 0.0, 0.0], [0.0, 0.0, 31.086]], "elements": ["O", "O", "O", "O", "O", "La", "La", "Si", "Si", "La", "La", "O", "O", "O", "O", "O", "O", "O", "O", "O", "O", "La", "La", "Si", "Si", "La", "La", "O", "O", "O", "O", "O", "O", "O", "O", "O", "O", "La", "La", "Si", "Si", "La", "La", "O", "O", "O", "O", "O", "O", "O", "O", "O", "O", "La", "La", "Si", "Si", "La", "La", "O", "O", "O", "O", "O", "V", "V", "V", "V", "V", "V", "V", "V", "V", "V", "V", "V", "V", "V", "V", "V", "V", "V", "V", "V", "V", "V", "V", "V", "V", "V", "V", "V", "V", "V", "V", "V", "V", "V", "V", "V", "V", "V", "V", "V", "V", "V", "V", "V", "V", "V", "V", "V"], "positions_angstrom": [[-1.15, 0.616, 5.5], [-4.599, 3.894, 5.762], [-7.136, 2.738, 5.928], [-2.465, 5.598, 6.047], [-7.154, 6.542, 6.165], [-2.511, 2.685, 6.361], [-8.574, 0.905, 6.425], [-1.699, 6.926, 6.542], [-5.698, 3.066, 6.633], [-8.412, 4.7, 6.858], [-4.842, 6.151, 6.825], [-0.263, 2.878, 7.126], [-4.922, 1.775, 7.206], [-0.341, 6.518, 7.402], [-2.771, 0.322, 7.454], [-6.142, 4.211, 7.765], [-2.663, 3.203, 8.635], [-6.057, 7.144, 8.937], [-8.469, 0.986, 8.927], [-3.936, 5.603, 9.116], [-8.627, 4.664, 9.195], [-3.975, 1.092, 9.443], [-0.358, 2.798, 9.576], [-3.194, 4.318, 9.734], [-7.126, 0.577, 9.789], [-0.274, 6.537, 9.946], [-6.35, 4.889, 10.086], [-1.666, 0.945, 10.34], [-6.379, 1.868, 10.385], [-1.83, 4.703, 10.556], [-4.241, 3.455, 10.637], [-7.688, 6.955, 10.896], [-4.168, 0.548, 11.917], [-7.565, 4.029, 12.117], [-0.238, 2.723, 12.16], [-5.421, 5.631, 12.429], [-0.419, 6.523, 12.403], [-5.435, 2.6, 12.694], [-1.833, 0.949, 12.743], [-4.645, 6.899, 13.034], [-8.611, 3.146, 13.006], [-1.764, 4.679, 13.099], [-7.856, 6.322, 13.236], [-3.185, 2.824, 13.566], [-7.804, 1.906, 13.635], [-3.256, 6.507, 13.809], [-5.631, 0.268, 14.047], [-9.218, 4.241, 14.076], [-5.606, 3.076, 15.193], [-8.97, 7.291, 15.211], [-1.688, 1.082, 15.344], [-6.997, 5.421, 15.473], [-1.922, 4.703, 15.591], [-6.959, 1.112, 15.957], [-3.237, 2.889, 15.978], [-6.109, 4.297, 16.175], [-0.333, 0.641, 16.126], [-3.161, 6.601, 16.41], [-9.368, 4.778, 16.439], [-5.126, 1.035, 17.654], [-9.261, 1.918, 16.791], [-4.691, 4.786, 16.832], [-7.025, 3.516, 17.315], [-0.855, 6.879, 17.089], [-1.621, 9.4, 19.262], [-0.805, 6.896, 19.004], [0.064, 11.941, 19.462], [-4.016, 9.4, 19.08], [-3.178, 6.862, 19.474], [-2.374, 11.863, 19.263], [-6.48, 9.582, 19.016], [-5.656, 7.122, 19.016], [-4.664, 12.065, 18.875], [0.745, 9.47, 18.831], [-8.051, 6.998, 19.235], [-7.18, 12.019, 19.084], [-0.757, 10.672, 21.327], [0.062, 8.227, 21.25], [0.888, 5.769, 21.319], [-3.221, 10.711, 21.276], [-2.391, 8.23, 21.325], [-1.569, 5.718, 21.37], [-5.645, 10.744, 21.184], [-4.848, 8.27, 21.249], [-4.022, 5.719, 21.329], [-8.002, 10.712, 21.245], [-7.245, 8.268, 21.224], [-6.418, 5.774, 21.243], [-1.577, 9.484, 23.482], [-0.769, 6.997, 23.482], [0.04, 11.972, 23.482], [-4.004, 9.484, 23.482], [-3.195, 6.997, 23.482], [-2.386, 11.972, 23.482], [-6.43, 9.484, 23.482], [-5.621, 6.997, 23.482], [-4.812, 11.972, 23.482], [0.849, 9.484, 23.482], [-8.047, 6.997, 23.482], [-7.238, 11.972, 23.482], [-0.769, 10.728, 25.586], [0.04, 8.24, 25.586], [0.849, 5.753, 25.586], [-3.195, 10.728, 25.586], [-2.386, 8.24, 25.586], [-1.577, 5.753, 25.586], [-5.621, 10.728, 25.586], [-4.812, 8.24, 25.586], [-4.004, 5.753, 25.586], [-8.047, 10.728, 25.586], [-7.238, 8.24, 25.586], [-6.43, 5.753, 25.586]]}, "structure_relaxed_by_DFT": {"cell_angstrom": [[0.0, 7.463, 0.0], [-9.705, 0.0, 0.0], [0.0, 0.0, 31.086]], "elements": ["O", "O", "O", "O", "O", "La", "La", "Si", "Si", "La", "La", "O", "O", "O", "O", "O", "O", "O", "O", "O", "O", "La", "La", "Si", "Si", "La", "La", "O", "O", "O", "O", "O", "O", "O", "O", "O", "O", "La", "La", "Si", "Si", "La", "La", "O", "O", "O", "O", "O", "O", "O", "O", "O", "O", "La", "La", "Si", "Si", "La", "La", "O", "O", "O", "O", "O", "V", "V", "V", "V", "V", "V", "V", "V", "V", "V", "V", "V", "V", "V", "V", "V", "V", "V", "V", "V", "V", "V", "V", "V", "V", "V", "V", "V", "V", "V", "V", "V", "V", "V", "V", "V", "V", "V", "V", "V", "V", "V", "V", "V", "V", "V", "V", "V"], "positions_angstrom": [[-1.15, 0.616, 5.5], [-4.599, 3.894, 5.762], [-7.136, 2.738, 5.928], [-2.465, 5.598, 6.047], [-7.154, 6.542, 6.165], [-2.511, 2.685, 6.361], [-8.574, 0.905, 6.425], [-1.699, 6.926, 6.542], [-5.698, 3.066, 6.633], [-8.412, 4.7, 6.858], [-4.842, 6.151, 6.825], [-0.263, 2.878, 7.126], [-4.922, 1.775, 7.206], [-0.341, 6.518, 7.402], [-2.771, 0.322, 7.454], [-6.142, 4.211, 7.765], [-2.663, 3.203, 8.635], [-6.057, 7.144, 8.937], [-8.469, 0.986, 8.927], [-3.936, 5.603, 9.116], [-8.627, 4.664, 9.195], [-3.975, 1.092, 9.443], [-0.358, 2.798, 9.576], [-3.194, 4.318, 9.734], [-7.126, 0.577, 9.789], [-0.274, 6.537, 9.946], [-6.35, 4.889, 10.086], [-1.666, 0.945, 10.34], [-6.379, 1.868, 10.385], [-1.83, 4.703, 10.556], [-4.241, 3.455, 10.637], [-7.688, 6.955, 10.896], [-4.17, 0.51, 11.878], [-7.564, 4.015, 12.092], [-0.234, 2.691, 12.126], [-5.434, 5.598, 12.4], [-0.429, 6.504, 12.373], [-5.441, 2.565, 12.689], [-1.838, 0.925, 12.743], [-4.642, 6.86, 13.001], [-8.603, 3.112, 12.976], [-1.757, 4.643, 13.106], [-7.849, 6.297, 13.236], [-3.183, 2.796, 13.545], [-7.78, 1.867, 13.577], [-3.251, 6.469, 13.77], [-5.61, 0.237, 14.026], [-9.215, 4.191, 14.06], [-5.609, 3.047, 15.141], [-8.954, 7.277, 15.15], [-1.679, 1.069, 15.278], [-6.978, 5.398, 15.412], [-1.95, 4.676, 15.567], [-6.935, 1.076, 15.948], [-3.248, 2.844, 15.994], [-6.11, 4.266, 16.123], [-0.316, 0.637, 16.051], [-3.158, 6.575, 16.381], [-9.357, 4.735, 16.429], [-5.128, 1.141, 17.61], [-9.232, 1.914, 16.697], [-4.702, 4.744, 16.812], [-7.032, 3.487, 17.261], [-0.833, 6.891, 17.032], [-1.588, 9.483, 19.228], [-0.725, 6.998, 18.963], [0.021, 11.994, 19.401], [-3.98, 9.442, 19.085], [-3.156, 6.892, 19.432], [-2.404, 11.897, 19.25], [-6.462, 9.595, 18.958], [-5.613, 7.176, 19.007], [-4.669, 12.112, 18.885], [0.758, 9.475, 18.77], [-7.999, 6.998, 19.199], [-7.232, 12.003, 19.044], [-0.753, 10.704, 21.313], [0.088, 8.254, 21.218], [0.91, 5.796, 21.291], [-3.213, 10.737, 21.27], [-2.361, 8.262, 21.304], [-1.556, 5.748, 21.321], [-5.643, 10.771, 21.172], [-4.84, 8.294, 21.224], [-4.026, 5.765, 21.309], [-7.987, 10.757, 21.203], [-7.228, 8.291, 21.214], [-6.42, 5.8, 21.208], [-1.567, 9.506, 23.408], [-0.758, 7.018, 23.408], [0.051, 11.994, 23.408], [-3.993, 9.506, 23.408], [-3.184, 7.018, 23.408], [-2.375, 11.994, 23.408], [-6.419, 9.506, 23.408], [-5.61, 7.018, 23.408], [-4.802, 11.994, 23.408], [0.86, 9.506, 23.408], [-8.036, 7.018, 23.408], [-7.228, 11.994, 23.408], [-0.758, 10.75, 25.513], [0.051, 8.262, 25.513], [0.86, 5.775, 25.513], [-3.184, 10.75, 25.513], [-2.376, 8.262, 25.513], [-1.567, 5.775, 25.513], [-5.61, 10.75, 25.513], [-4.802, 8.262, 25.513], [-3.993, 5.775, 25.513], [-8.036, 10.75, 25.513], [-7.228, 8.262, 25.513], [-6.419, 5.775, 25.513]]}, "notes_on_the_results": {"warnings": ["The ceramic's top, from which the height is taken, is at its highest O, and 0.38 Å above the bare face's. Of the atoms in its outer 1 Å, 2 of 5 O have risen by 0.31 to 1.06 Å and 1 of 5 O has sunk by 0.19 Å. The rest have kept their heights within 0.1 Å."]}, "run_times": ["search of a film's placings with PET-MAD (112 atoms): 72 s on 16 vCPUs (Intel Xeon).", "r²SCAN+rVV10 relaxation of a slab, 5 runs (48 to 112 atoms): 47 to 716 s each on 16 vCPUs (AMD EPYC, Intel Xeon).", "r²SCAN+rVV10 levels of a slab (112 atoms): 107 s on 16 vCPUs (AMD EPYC)."]}